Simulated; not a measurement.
{"formula": "MgZnSe2", "space_group": "P-4m2", "property": "electric field gradients and quadrupole couplings", "method": {"name": "r²SCAN+rVV10", "program": "dft", "known_error": "In our tests on 74 crystals, 83 quadrupole couplings of various elements lay typically 10% from the measured ones, and within 25% four times in five, though small ones can be far off."}, "notes": ["The gradients are for atoms at rest. Vzz is the tensor's principal value of largest size. A coupling is the size of eQVzz/h, for the isotope's tabulated quadrupole moment Q (Stone, IAEA, INDC(NDS)-0833, 2021).", "The remaining notes are on the crystal's structure and ground state.", "The gap in r²SCAN+rVV10 is typically 20 to 30% too narrow, by our tests."], "caution": "Some of these results are doubtful; see the notes after them.", "values": {"sites": {"Mg": {"Vzz_1e21_V_per_m2": -0.34, "asymmetry": 0.0, "isotope": "25Mg", "quadrupole_coupling_size_MHz": 1.62, "highest_NQR_line_MHz": 0.486}, "Zn": {"Vzz_1e21_V_per_m2": 0.72, "asymmetry": 0.0, "Vzz_axis": "along c", "isotope": "67Zn", "quadrupole_coupling_size_MHz": 2.12, "highest_NQR_line_MHz": 0.635}, "Se": {"Vzz_1e21_V_per_m2": -9.45, "asymmetry": 0.94}}}, "structure": {"cell": {"a": 4.08, "c": 5.817}, "sites": [["Mg", "1a", 0, 0, 0], ["Zn", "1c", 0.5, 0.5, 0.5], ["Se", "2g", 0, 0.5, 0.2629]], "relaxed_in": "r²SCAN+rVV10", "starting_structure": "an ordered model of a disordered alloy, made by putting other elements into a structure from the Materials Project or the Crystallography Open Database and relaxing it with the learned potential PET-OMat"}, "ground_state": {"method": "r²SCAN+rVV10", "program": "dft", "energy_above_hull_meV_per_atom": 30, "magnetic_order": "none"}, "notes_on_the_results": {"notes": ["Where the asymmetry is near 1, Vzz's sign and axis say little.", "The remaining notes are on the crystal's structure and ground state.", "Another structure of this formula, one from Alexandria in space group Pna2_1, lies 6 meV per atom below the crystal."]}, "run_times": {"this_property": ["r²SCAN+rVV10 single point with electric field gradients (4 atoms, 392 k-points): 8 s on 4 vCPUs (AMD EPYC)."]}}